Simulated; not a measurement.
{"formula": "Cu2HgSnSeS3", "space_group": "Cm", "property": "point defect", "of": {"defect": "Cu vacancy"}, "method": {"name": "HSE06 supercell at one k-point, with the atoms held where r²SCAN left them after a search in PBEsol, and corrected for its size", "program": "VASP 6.6.1, with our DFT code for the band gap and the permittivities, and pydefect 0.10.1 for the correction", "known_error": "This sort of defect wasn't checked systematically, but donors' levels deeper than 0.1 eV were 0.3 eV from measured ones on average, and anion vacancies' 0.5 eV; those tests had no host whose gap r²SCAN closes."}, "notes": ["A shallow level's depth isn't the hybrid's own, since the model takes its mass and permittivity from the study in r²SCAN.", "The remaining notes are on the crystal's structure and ground state.", "r²SCAN puts Cu's and Ag's filled d levels too high, so such a compound's gap is typically 0.6 to 1.1 eV too narrow, and can close."], "caution": "Some of these results are doubtful; see the notes after them.", "values": {"host_band_gap_eV": 0.62, "stable_charges": [0, -1], "transition_levels": [{"charges": "0/-1", "above_valence_band_eV": 0.05, "below_conduction_band_eV": 0.57, "kind": "shallow acceptor"}]}, "structure": {"cell": {"a": 7.993, "b": 7.996, "c": 6.811, "beta": 125.59}, "sites": [["Cu", "4b", 0, 0.2354, 0], ["Hg", "2a", 0.4927, 0, 0.4815], ["Sn", "2a", 0.9855, 0, 0.4834], ["Se", "2a", 0.3779, 0, 0.7762], ["S", "2a", 0.8892, 0, 0.7654], ["S", "4b", 0.351, 0.2607, 0.2053]], "relaxed_in": "r²SCAN", "starting_structure": "a calculated one from the Open Quantum Materials Database"}, "ground_state": {"method": "r²SCAN", "program": "our DFT code", "energy_above_hull_meV_per_atom": 26, "magnetic_order": "none"}, "notes_on_the_results": {"notes": ["Charges from +1 to −1 were calculated, in a supercell of 48 atoms whose images lie 10.5 Å apart. There, at one mean-value k-point, away from Γ, VASP relaxed six defect structures with PBEsol, and then, with r²SCAN, the best at each charge that the defect held. A relaxation stops, often at its first step in the second functional, once it is predicted to gain under 4 meV more in the first or 8 meV in the second, and that gain is counted. One that runs out of steps may have up to 50 meV left. The size correction (after Kumagai and Oba) uses a static permittivity of 14.2 to 17.0 by axis, from our DFT code's perturbation theory with r²SCAN. That functional gives this crystal next to no gap, so the permittivity is a rough one, from a coarse k-mesh that avoids the points of high symmetry.", "VASP then ran HSE06 on two of the defect's structures and on the perfect cell, with the atoms held. Those are the states that were stable in r²SCAN or might become so, and the hybrid hasn't tested any other charge. The valence-band top is the perfect cell's highest level, moved by r²SCAN's step from its k-point to the true top, and the gap of 0.6 eV is HSE06's by our DFT code. Spin–orbit coupling is left out, and may narrow that gap by up to a few tenths of an eV.", "As the Fermi level rises through the gap, the defect's charge goes from 0 to −1. (0/−1) is shallow: no deeper state of its hole was found, and a hydrogen-like model with a calculated band mass of 0.96 free-electron masses binds it by roughly 0.051 eV. No positive state was found to be stable in the gap.", "Counting from the valence-band top, the study from r²SCAN's energies, in the same gap, has (0/−1) shallow, about 0.051 eV from the valence-band top by a hydrogen-like model.", "At a charge of −1, its 3 nearest S (at first 2.30 Å away) move by under 0.05 Å on average, and its nearest Se (at first 2.45 Å away) moves about 0.1 Å inwards.", "In HSE06 some of the charge is in a band at a charge of 0, so that state is left out.", "These further numbers aren't settled. A state at a charge of 0 isn't counted, since some of the charge is in a band. If it is counted, then by HSE06's own states, at 0 and −1, (0/−1) lies 0.07 eV above the valence-band top. The energy of so spread a hole depends on the cell. At its one k-point, the perfect crystal's highest filled level lies 0.14 eV below the valence-band top, and the hole gains up to 0.12 eV by exchange with itself.", "With so narrow a gap in r²SCAN the bands are far from parabolic, so the band mass is rough, and so is a shallow level's depth.", "In r²SCAN the crystal's bands meet or nearly do, so its step to the valence-band top is rough."]}, "run_times": {"this_property": ["Our DFT code, r²SCAN single point (8 atoms, 60 k-points): 6 s on 4 vCPUs (AMD EPYC).", "Our DFT code, HSE06 single point with band energies, 2 runs (8 atoms, 80 k-points): 1.7 min (bands at 5 k-points) and 2.6 min (bands at 2 k-points) on 16 vCPUs (Intel Xeon).", "Our DFT code, HSE06 single point (8 atoms, 80 k-points): 80 s on 16 vCPUs (Intel Xeon).", "Our DFT code, r²SCAN single point with band energies (8 atoms, 5×5×5 k-mesh, bands at 4 k-points): 12 s on 4 vCPUs (AMD EPYC).", "Our DFT code, r²SCAN DFPT permittivity and Born charges with their ground state (8 atoms, 48 k-points): 3.1 min on 16 vCPUs (Intel Xeon).", "Our DFT code, r²SCAN DFPT Γ-point phonons with their ground state (8 atoms, 48 k-points): 11 min on 16 vCPUs (Intel Xeon).", "pydefect, finite-size charge corrections, 6 runs: 2 to 3 s each on 4 vCPUs (AMD EPYC), summing to 13 s.", "Its runs, timed or not, include those on the perfect crystal, and the semilocal search for the defect's structures."]}}